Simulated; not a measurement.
{"formula": "Rb6O2Se", "space_group": "C2/m", "property": "effective masses", "method": {"name": "r²SCAN+rVV10 without spin–orbit coupling or phonons, as the bare bands' conductivity masses, averaged over each edge's carriers at 300 K", "program": "The DFT code and BoltzTraP2 26.3.1"}, "notes": ["A carrier's mass is the harmonic mean over directions.", "The distance to the next band is the least at one k-point, among the states within 0.1 eV of the edge.", "Values are capped at 50 mₑ. A heavier mass is only rough, and the interpolation's noise can make it far too light.", "Coordinates of k are in the reciprocal axes of the conventional cell."], "caution": "Some of these results are doubtful; see the notes after them.", "structure": {"cell": {"a": 13.923, "b": 5.456, "c": 10.14, "beta": 120.39}, "sites": [["Rb", "4i", 0.0164, 0, 0.6747], ["Rb", "4i", 0.2622, 0, 0.3987], ["Rb", "4i", 0.3319, 0, 0.8893], ["O", "4i", 0.1766, 0, 0.5966], ["Se", "2a", 0, 0, 0]], "relaxed_in": "r²SCAN+rVV10", "starting_structure": "a calculated one from the Alexandria database"}, "values": {"electron_mass_mₑ": 0.41, "electron_masses_by_direction_mₑ": {"at 11° from the normal to the bc plane": 0.39, "along b": 0.41, "at 11° from c": 0.43}, "electron_density_of_states_mass_mₑ": 0.39, "effective_density_of_conduction_states_at_300_K_per_cm3": 6.2e+18, "conduction_bottom_at": "Γ", "distance_to_the_next_conduction_band_eV": 1.51, "hole_mass_mₑ": 7.1, "hole_masses_by_direction_mₑ": {"along b": 3.2, "along a": 9.8, "normal to the ab plane": "over 50"}, "hole_density_of_states_mass_mₑ": 12, "effective_density_of_valence_states_at_300_K_per_cm3": 1e+21, "valence_top_at": "zone-boundary point k = (1, 0, 0)", "distance_to_the_next_valence_band_eV": 0.0}, "ground_state": {"method": "r²SCAN+rVV10", "program": "dft", "energy_above_hull_meV_per_atom": 74, "magnetic_order": "none"}, "notes_on_the_results": {"notes": ["Holes, whose edge lies at the zone-boundary point k = (1, 0, 0): 3.22 mₑ along b, 9.82 along a and 97 normal to the ab plane, with a harmonic mean of 7.10. Their density-of-states mass, with all bands and valleys, is 11.8 mₑ. At the edge's own wavevector, the next band lies 0.18 eV lower. Among the states within 0.1 eV of the edge, that vertical distance falls to zero.", "The gap of these bands, 0.58 eV, is well under HSE06's with spin–orbit coupling, 1.44, so their edges may be other states than the real ones, or have other shapes.", "The remaining notes are on the crystal's structure and ground state.", "At its size, the gap in r²SCAN+rVV10 is typically 20 to 40% too narrow, by our tests, and can be under half the real one."], "on_the_method": {"known_error": "We have no test on bands as narrow as its holes', whose masses depend strongly on the functional, and whose real carriers often hop as small polarons."}}, "run_times": {"this_property": ["r²SCAN+rVV10 single point with band energies, 5 runs (9 atoms, 72 k-points): from 7 s (bands at 55 k-points) to 21 s (bands at 320 k-points) on 16 vCPUs, summing to 60 s.", "r²SCAN+rVV10 single point with band energies (9 atoms, 72 k-points, bands at 18 k-points): 23 s on 4 vCPUs (Intel Xeon).", "BoltzTraP2, band interpolation and Boltzmann transport (9 atoms, 7 bands, 597 irreducible k-points): 27 s on 4 vCPUs (AMD EPYC).", "Together these used 19 vCPU-minutes."]}}